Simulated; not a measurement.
{"formula": "CuPdSe2", "space_group": "P-1", "property": "band gap", "method": {"name": "HSE06, without phonons or spin–orbit coupling", "program": "dft", "known_error": "In our tests HSE06 closed several narrow gaps, of up to 0.3 eV, and an optical one of 0.75 eV. A zero can also be false where the real crystal has a lower symmetry."}, "notes": ["The calculation keeps the crystal's symmetry, so it could miss a gap that needs orbitals or charges to order, or atoms to pair."], "structure": {"cell": {"a": 5.196, "b": 5.699, "c": 6.122, "alpha": 84.51, "beta": 68.6, "gamma": 82.19}, "sites": [["Cu", "2i", 0.2089, 0.119, 0.5136], ["Pd", "1a", 0, 0, 0], ["Pd", "1h", 0.5, 0.5, 0.5], ["Se", "2i", 0.0268, 0.692, 0.7304], ["Se", "2i", 0.4496, 0.148, 0.7691]], "relaxed_in": "r²SCAN", "starting_structure": "a calculated one from the Alexandria database"}, "values": {"band_gap_eV": 0.0}, "ground_state": {"method": "r²SCAN", "program": "dft", "energy_above_hull_meV_per_atom": 114, "band_gap_eV": 0.0, "magnetic_order": "none"}, "run_times": {"this_property": ["HSE06 single point with band energies (8 atoms, 120 k-points, bands at 15 k-points): 83 s on 16 vCPUs (Intel Xeon).", "HSE06 single point (8 atoms, 120 k-points): 45 s on 16 vCPUs (Intel Xeon).", "Together these used 34 vCPU-minutes."]}}